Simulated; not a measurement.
{"formula": "LaScF6", "space_group": "Fm-3m", "property": "Bader charges", "method": {"name": "r²SCAN, with Bader's analysis of the density", "program": "our DFT code", "known_error": "In our tests on over 100 crystals, our DFT code's and VASP's mean charges of an element differed by 0.01 e in the median, and by about 0.3 e at most, in perchlorates, where our DFT code's match a calculation with all the electrons."}, "notes": ["A Bader charge is not an oxidation state: in a salt it's usually smaller, and in an alloy it also counts how the atoms share the space.", "Our own script averages the atoms' charges, and gives any maximum of the density on a bond between two like atoms of a non-metal or metalloid to those atoms.", "The remaining notes are on the crystal's structure and ground state.", "The gap of a halide in r²SCAN is typically 25 to 35% too narrow, by our tests."], "values": {"mean_charges_e": {"La": 2.41, "Sc": 2.28, "F": -0.78}, "mean_basin_volumes_Å3": {"La": 19.7, "Sc": 8.2, "F": 17.9}}, "structure": {"cell": {"a": 8.708}, "sites": [["La", "4a", 0, 0, 0], ["Sc", "4b", 0.5, 0.5, 0.5], ["F", "24e", 0.2682, 0, 0]], "relaxed_in": "r²SCAN", "starting_structure": "a calculated one from the Alexandria database"}, "ground_state": {"method": "r²SCAN", "program": "our DFT code", "energy_above_hull_meV_per_atom": 98, "magnetic_order": "none"}, "notes_on_the_results": {"notes": ["The basins leave out 18% of the cell, where the density is under 0.001 electrons per bohr³."]}, "run_times": {"this_property": ["Our DFT code, r²SCAN single point with Bader charges (8 atoms, 6×6×6 k-mesh): 4 s on 4 vCPUs (AMD EPYC)."]}}